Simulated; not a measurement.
{"formula": "La2FeInO6", "space_group": "P2_1/c", "property": "orbital make-up of the electronic states", "method": {"name": "r²SCAN+U (U = 2.5 eV on Fe), with Löwdin's projections of the states", "program": "our DFT code", "known_error": "In our tests on eleven compounds of Cr to Ni, VASP's U, which acts on other orbitals than our DFT code's, gave the d states 1 to 9 points more of the valence edge, in one made the lowest empty state another band's, and moved the d states' centre up by up to 0.4 eV and the anion's p down by up to 0.6 in the five where those were compared, while another choice of orbitals often changes a share by 10 to 60% of itself."}, "notes": ["Our DFT code projects the states on free atoms' orbitals, made orthogonal by Löwdin's method, and our own script averages over energy, so counts and shares are approximate.", "A shell's centre is the mean energy of the middle 80% of its filled states, over all its element's atoms, and its marks are the means around their 10% and 90% points. Its count includes its share of the bonds, so a formally empty shell has one too.", "What a shell has below the lowest energy that is counted, as in the 2s bands of N, O and F, is left out, so its count can be short.", "Energies are from the valence-band top, and states are counted down to −12 eV, or −17 for In 5s. A shell may have gaps between its marks, so its centre is a mean and needn't be a level. Weight in a distant band can pull a mark far out, and the centre too.", "The U lowers the filled states of the shell that it acts on and raises the empty ones, so these figures depend on its size.", "The shares of the highest filled and the lowest empty state are means over any states that are degenerate with them. Those within 0.3 eV can differ, since a flatter band nearby can outweigh that state.", "The rest of the states lies in shells that aren't named, such as most elements' outer s, or in no orbital, as between the atoms. Most metals' empty p shells aren't projected on, so their neighbours' counts and shares take in part of that weight.", "The d shell of La is wide enough to take in part of the neighbours' states, so its weight in the filled states can be too high.", "The f shell of La is empty in the free atom, so its count is mixed in from other states, and its weight in the filled states depends much on the projection.", "These states are calculated without spin–orbit coupling, which would split In 5p.", "The remaining notes are on the crystal's structure and ground state.", "In our tests on oxides, the gap in r²SCAN with a U missed measured ones by 0.5 eV on average, and was about as often too wide as too narrow.", "r²SCAN+U can choose the wrong magnetic order, or give one to a crystal that really has none."], "values": {"filled_shells": {"La 5d": {"electrons_per_atom": 1.1, "centre_eV": -2.89, "lower_mark_eV": -4.9, "upper_mark_eV": -1.5}, "La 4f": {"electrons_per_atom": 0.2, "centre_eV": -2.05, "lower_mark_eV": -4.0, "upper_mark_eV": -1.0}, "Fe 3d": {"electrons_per_atom": 5.6, "centre_eV": -5.79, "lower_mark_eV": -6.8, "upper_mark_eV": -2.0}, "In 5s": {"electrons_per_atom": 0.5, "centre_eV": -5.52, "lower_mark_eV": -6.9, "upper_mark_eV": -2.7}, "In 5p": {"electrons_per_atom": 0.7, "centre_eV": -3.53, "lower_mark_eV": -5.1, "upper_mark_eV": -1.8}, "O 2p": {"electrons_per_atom": 4.9, "centre_eV": -2.34, "lower_mark_eV": -4.6, "upper_mark_eV": -1.0}}, "shares_within_0.3_eV_of_the_valence_band_top_percent": {"O 2p": 77, "Fe 3d": 15, "La 5d": 1, "La 4f": 1, "the rest": 4}, "shares_within_0.3_eV_of_the_conduction_band_bottom_percent": {"Fe 3d": 87, "O 2p": 8, "La 5d": 2, "La 4f": 2, "the rest": 1}, "shares_of_the_highest_filled_state_percent": {"O 2p": 79, "Fe 3d": 15, "La 5d": 1, "La 4f": 1, "the rest": 4}, "shares_of_the_lowest_empty_state_percent": {"Fe 3d": 85, "O 2p": 6, "In 5s": 3, "La 5d": 2, "La 4f": 1, "the rest": 2}}, "structure": {"cell": {"a": 5.649, "b": 5.79, "c": 9.871, "beta": 125.18}, "sites": [["La", "4e", 0.2622, 0.0473, 0.7501], ["Fe", "2a", 0, 0, 0], ["In", "2d", 0.5, 0, 0.5], ["O", "4e", 0.1445, 0.0318, 0.2417], ["O", "4e", 0.2483, 0.7113, 0.0533], ["O", "4e", 0.339, 0.1964, 0.0504]], "relaxed_in": "r²SCAN+U (U = 2.5 eV on Fe)", "starting_structure": "a guess, made by putting other elements into a known structure and scaling its cell"}, "ground_state": {"method": "r²SCAN+U", "program": "our DFT code", "energy_above_hull_meV_per_atom": 24, "magnetic_order": "antiferromagnetic"}, "run_times": {"this_property": ["Our DFT code, r²SCAN+U single point with density of states (40 atoms, 3×3×3 k-mesh, 7×7×7 k-mesh for the density of states, spin-polarised): 6.3 min on 16 vCPUs (AMD EPYC)."]}}